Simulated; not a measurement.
{"material": "amorphous Ta₆₁Si₈Te₃₁ oxide", "family": "optical oxide films and glasses", "design": {"base": "Ta", "second": "Te", "second_percent": 31, "third": "Si", "third_percent": 8, "fourth": null, "fourth_percent": 0}, "nominal_atomic_percent": {"O": 69.74, "Si": 2.42, "Ta": 18.46, "Te": 9.38}, "method": "One cell of this glass, which learned potentials quenched from the melt and DFT then relaxed. One cell's values scatter about the glass's. Springs kept the hot anions from pairing. So fast a quench leaves more disorder than a real glass has, and the composition may really crystallise or unmix. VASP then calculated the cells in r²SCAN+rVV10 at one k-point, without spin. A cell counts as relaxed if no force is over 0.15 eV/Å. A learned potential proposes how the ions follow a strain or a field, and directions in which it slides are pinned. That can leave one cell's modulus a fifth too high. The moduli are Voigt's averages, an upper bound. Neighbours are counted within 1.32 times the cation's usual distance to its three nearest anions, and their means are over the cations. The mean bond length averages each kind of bond's median. The formation energy is from the elements' crystals and molecules, whose runs had their own cutoff and k-meshes, with no correction. The electrons' responses are plain r²SCAN's. The spectrum is of independent electrons on a finer mesh, with the empty bands raised by HSE06's shift. Tauc's line is fitted where α is 30,000 to 200,000 per cm, and no gap is given where it ends well below the cells' lowest transitions. The index is at 633 nm, from ε∞ in a finite field, with that spectrum's dispersion.", "check_against_measurements": {"summary": "Against measurements on dense films and bulk glasses of oxides and oxynitrides, this method's mean error, and its root-mean-square error in a change, were: density 1% low and 5% (45 cases); Young's modulus 18% low and 21% (29 cases); index 1% high and 3% (34 cases); dielectric constant κ 3% low and 37% (76 cases); Tauc gap 13% low and 23% (31 cases, and 1 with no value). Over amorphous materials of all sorts, they were 1% high and 2% for 50 bond lengths, and 1% high and 13% for 53 coordination numbers. No formation energy or thermal conductivity was compared.", "properties": {"density": {"bar": "met", "least_change_taken_as_resolved": "12%"}, "Young's modulus": {"bar": "missed, with an error in a change of 21% (23% among films), against a bar of 11% and 64% for predicting no change", "least_change_taken_as_resolved": "26%"}, "refractive index": {"bar": "missed, with an error in a change of 4.1% among films, against a bar of 3.5% and 19% for predicting no change", "least_change_taken_as_resolved": "7%"}, "dielectric constant κ": {"bar": "missed, with an error in a change of 37% (45% among films), against a bar of 15% and 90% for predicting no change", "least_change_taken_as_resolved": "57%"}, "Tauc gap": {"bar": "missed, with an error in a change of 23%, against a bar of 9% and 39% for predicting no change", "least_change_taken_as_resolved": "26%"}, "mean bond length": {"bar": "missed, with an error in a change of 2.7% among films, against a bar of 2% and 22% for predicting no change", "least_change_taken_as_resolved": "4%"}, "mean coordination number": {"bar": "missed, with an error in a change of 13% (15% among films), against a bar of 10% and 69% for predicting no change", "least_change_taken_as_resolved": "17%"}}}, "atoms_in_the_cell": {"O": 69, "Si": 3, "Ta": 18, "Te": 9}, "density_g_per_cm3": 5.798, "youngs_modulus_gpa": 55.878, "mean_coordination": 4.933, "mean_bond_length_angstrom": 1.921, "formation_energy_ev_per_atom": -2.482, "static_dielectric_constant": 14.752, "refractive_index": 1.957, "tauc_gap_ev": 4.382, "bulk_modulus_gpa": 31.861, "shear_modulus_gpa": 23.134, "electronic_dielectric_constant": 3.665, "hse06_gap_between_levels_at_gamma_ev": 4.105, "failures": [], "structure_from_the_learned_potential": {"cubic_cell_side_angstrom": 11.677, "positions_angstrom": {"O": [[1.637, 8.416, 4.687], [3.965, 3.498, 1.765], [3.651, 1.087, 1.846], [4.755, 4.078, 4.317], [2.991, 2.18, 4.247], [5.538, 7.948, 0.541], [1.118, 1.848, 2.339], [6.211, 1.757, 1.574], [8.151, 7.588, 11.43], [1.595, 0.635, 11.466], [9.272, 2.384, 3.484], [8.839, 6.085, 8.096], [1.786, 3.957, 0.575], [1.886, 2.991, 8.161], [9.439, 1.298, 6.196], [10.489, 9.096, 4.455], [11.43, 1.882, 7.735], [3.603, 6.235, 2.13], [0.849, 11.464, 8.923], [8.473, 10.417, 5.816], [6.21, 6.763, 3.107], [5.129, 2.638, 8.942], [0.335, 4.501, 9.921], [7.947, 8.59, 2.262], [7.191, 2.429, 10.623], [8.627, 5.961, 2.01], [4.657, 11.476, 4.478], [8.911, 8.849, 9.441], [10.875, 6.639, 5.23], [7.262, 8.823, 7.597], [3.35, 0.789, 8.688], [9.472, 4.726, 5.155], [1.575, 5.672, 4.244], [10.972, 3.076, 0.366], [8.973, 10.98, 3.211], [6.475, 10.62, 0.672], [2.744, 9.73, 10.146], [7.219, 4.428, 3.739], [4.157, 6.654, 4.84], [8.955, 11.401, 8.51], [9.719, 3.677, 8.066], [1.997, 11.194, 3.68], [9.116, 4.446, 10.452], [10.866, 6.757, 10.662], [3.669, 8.951, 3.331], [5.991, 9.404, 9.894], [6.071, 5.37, 0.859], [8.483, 3.505, 1.312], [10.896, 10.142, 7.031], [7.551, 1.967, 8.069], [7.204, 0.839, 4.652], [11.287, 9.533, 10.414], [6.961, 5.784, 6.048], [6.624, 9.7, 4.297], [11.168, 0.491, 4.271], [8.64, 0.927, 0.365], [0.248, 4.909, 6.817], [7.121, 4.374, 8.834], [10.853, 4.686, 3.002], [5.283, 0.536, 10.554], [1.328, 9.903, 0.795], [9.743, 7.968, 6.9], [0.446, 3.013, 4.911], [10.558, 8.563, 1.237], [1.761, 0.628, 6.092], [1.316, 7.566, 2.187], [9.94, 1.822, 9.88], [3.472, 2.397, 10.909], [8.347, 7.522, 4.772]], "Si": [[8.72, 4.703, 8.905], [6.692, 2.85, 9.111], [4.254, 1.555, 9.792]], "Ta": [[9.402, 1.503, 8.059], [8.495, 9.263, 3.901], [10.058, 8.251, 11.086], [8.859, 6.291, 6.067], [1.643, 1.077, 7.855], [5.807, 5.609, 4.527], [1.197, 1.389, 4.162], [8.886, 4.251, 2.979], [9.296, 0.801, 4.37], [1.253, 10.559, 10.614], [7.196, 7.009, 1.446], [6.749, 0.808, 0.211], [2.735, 7.138, 3.653], [9.135, 9.801, 7.506], [0.152, 3.748, 8.198], [11.639, 4.849, 4.717], [2.384, 1.965, 0.826], [9.185, 2.684, 11.414]], "Te": [[5.029, 9.626, 11.572], [0.399, 9.206, 2.253], [6.32, 11.123, 5.513], [0.136, 4.759, 0.15], [4.619, 2.304, 3.308], [7.18, 7.966, 9.293], [11.473, 8.397, 5.953], [3.155, 10.156, 4.707], [4.213, 5.12, 0.756]]}}, "structure_relaxed_by_dft": {"cubic_cell_side_angstrom": 11.701, "positions_angstrom": {"O": [[1.56, 8.382, 4.695], [3.957, 3.526, 1.792], [3.667, 1.103, 1.822], [4.77, 4.102, 4.299], [3.007, 2.195, 4.228], [5.551, 8.011, 0.586], [1.121, 1.853, 2.336], [6.212, 1.872, 1.567], [8.153, 7.618, 11.446], [1.591, 0.653, 11.46], [9.241, 2.381, 3.504], [8.89, 6.084, 8.102], [1.785, 3.964, 0.572], [1.885, 2.979, 8.164], [9.466, 1.278, 6.205], [10.524, 9.096, 4.472], [11.462, 1.878, 7.746], [3.616, 6.237, 2.155], [0.827, 11.474, 8.926], [8.496, 10.427, 5.814], [6.224, 6.798, 3.129], [5.148, 2.626, 8.939], [0.348, 4.501, 9.945], [7.982, 8.604, 2.261], [7.201, 2.452, 10.642], [8.627, 5.973, 2.017], [4.682, 11.426, 4.508], [8.949, 8.849, 9.452], [10.893, 6.643, 5.248], [7.263, 8.898, 7.64], [3.34, 0.789, 8.73], [9.507, 4.713, 5.169], [1.555, 5.676, 4.228], [10.998, 3.097, 0.352], [9.024, 10.979, 3.214], [6.436, 10.695, 0.77], [2.709, 9.73, 10.167], [7.236, 4.473, 3.763], [4.148, 6.67, 4.848], [9.003, 11.406, 8.537], [9.751, 3.659, 8.068], [2.026, 11.226, 3.68], [9.127, 4.445, 10.451], [10.888, 6.759, 10.693], [3.625, 8.974, 3.383], [6.099, 9.481, 10.008], [6.061, 5.403, 0.87], [8.508, 3.521, 1.309], [10.923, 10.17, 7.0], [7.586, 1.924, 8.104], [7.216, 0.791, 4.657], [11.283, 9.563, 10.457], [6.981, 5.829, 6.072], [6.655, 9.687, 4.321], [11.195, 0.503, 4.266], [8.63, 0.949, 0.373], [0.256, 4.912, 6.818], [7.156, 4.353, 8.797], [10.861, 4.687, 3.004], [5.279, 0.555, 10.593], [1.288, 9.969, 0.808], [9.743, 7.986, 6.888], [0.459, 3.008, 4.91], [10.593, 8.55, 1.26], [1.784, 0.631, 6.079], [1.362, 7.602, 2.149], [9.97, 1.826, 9.906], [3.478, 2.44, 10.926], [8.391, 7.508, 4.745]], "Si": [[8.751, 4.695, 8.897], [6.714, 2.837, 9.111], [4.255, 1.575, 9.815]], "Ta": [[9.447, 1.485, 8.08], [8.532, 9.261, 3.918], [10.072, 8.253, 11.129], [8.893, 6.294, 6.075], [1.642, 1.064, 7.857], [5.821, 5.641, 4.548], [1.203, 1.377, 4.159], [8.903, 4.262, 2.985], [9.306, 0.784, 4.377], [1.23, 10.585, 10.628], [7.2, 7.037, 1.459], [6.732, 0.854, 0.24], [2.719, 7.141, 3.661], [9.186, 9.812, 7.521], [0.159, 3.754, 8.211], [11.653, 4.834, 4.73], [2.383, 1.971, 0.819], [9.194, 2.699, 11.432]], "Te": [[5.063, 9.682, 11.641], [0.406, 9.215, 2.249], [6.359, 11.101, 5.535], [0.144, 4.762, 0.143], [4.634, 2.341, 3.311], [7.198, 8.033, 9.321], [11.521, 8.383, 5.946], [3.156, 10.201, 4.737], [4.21, 5.135, 0.774]]}}, "run_times": ["melt and quench on the learned potential PET-MAD-S 1.6 (with VASP's single points, to correct its pressure), 6 runs (96 to 99 atoms): 4,066 to 9,352 s each on 4 vCPUs (AMD EPYC, Intel Xeon).", "r²SCAN+rVV10 relaxation in VASP, 6 runs (96 to 99 atoms): 430 to 2,447 s each on 16 vCPUs (AMD EPYC, Intel Xeon).", "r²SCAN response to a field in VASP, 4 runs (96 to 99 atoms): 2,905 to 3,627 s each on 16 vCPUs (AMD EPYC).", "r²SCAN response to a field in VASP (again, by damped steps, as the Born charges had missed their sum rule), 2 runs (96 to 99 atoms): 2,623 to 4,790 s each on 16 vCPUs (AMD EPYC, Intel Xeon).", "r²SCAN+rVV10 force constants in VASP, 4 runs (96 to 99 atoms): 517 to 729 s each on 16 vCPUs (AMD EPYC, Intel Xeon).", "r²SCAN+rVV10 elastic constants in VASP, 6 runs (96 to 99 atoms): 1,337 to 2,616 s each on 16 vCPUs (AMD EPYC, Intel Xeon).", "HSE06 levels in VASP, 4 runs (96 to 99 atoms): 247 to 307 s each on 16 vCPUs (AMD EPYC).", "r²SCAN optical spectrum in VASP, 4 runs (96 to 99 atoms): 807 to 936 s each on 16 vCPUs (AMD EPYC)."]}